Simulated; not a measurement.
{"formula": "Ag2HfTeO6", "space_group": "Fm-3m", "property": "elastic stiffness", "method": {"name": "r²SCAN, from the stresses under strains of about 1% with the atoms relaxed, at 0 K", "program": "dft", "known_error": "In our tests of r²SCAN on semiconductors and insulators without moments, the bulk modulus was typically 6% from the measured one (167 crystals), and the shear modulus 4%, mostly too high (57)."}, "notes": ["The constants are the independent ones, in Voigt's notation.", "The first three moduli are a polycrystal's, as Hill's means of Reuss's and Voigt's bounds, and they give the sound speeds and the Debye temperature. The hydrostatic bulk modulus is a single crystal's, in the limit of zero pressure. The minimum conductivity is Cahill's estimate of what vibrations alone would carry in the same solid fully disordered, at high temperature, and isn't the crystal's.", "An elastically stable crystal can still have unstable vibrations.", "The values leave out spin–orbit coupling.", "The remaining notes are on the crystal's structure and ground state.", "r²SCAN puts Cu's and Ag's filled d levels too high, so such a compound's gap is typically 0.8 to 1.5 eV too narrow, and can close."], "values": {"bulk_modulus_GPa": 193, "shear_modulus_GPa": 95.7, "young_modulus_GPa": 246, "poisson_ratio": 0.29, "elastically_stable": true, "elastic_constants_GPa": {"C11": 392, "C12": 93.9, "C44": 70.6}, "density_g_per_cm3": 8.22, "hydrostatic_bulk_modulus_GPa": 193, "bulk_modulus_bounds_GPa": [193, 193], "shear_modulus_bounds_GPa": [89.5, 102], "universal_anisotropy_index": 0.7, "bulk_over_shear_modulus": 2.02, "young_moduli_along_x_y_z_GPa": [355, 355, 355], "linear_compressibilities_along_x_y_z_per_TPa": [1.73, 1.73, 1.73], "longitudinal_sound_speed_km_per_s": 6.24, "transverse_sound_speed_km_per_s": 3.41, "mean_sound_speed_km_per_s": 3.8, "debye_temperature_K": 488, "minimum_lattice_thermal_conductivity_W_per_m_K": 1.4}, "structure": {"cell": {"a": 7.931}, "sites": [["Ag", "8c", 0.25, 0.25, 0.25], ["Hf", "4a", 0, 0, 0], ["Te", "4b", 0.5, 0.5, 0.5], ["O", "24e", 0.2595, 0, 0]], "relaxed_in": "r²SCAN", "starting_structure": "a calculated one from the Alexandria database"}, "ground_state": {"method": "r²SCAN", "program": "dft", "energy_above_hull_meV_per_atom": 35, "magnetic_order": "none"}, "run_times": {"this_property": ["r²SCAN relaxation in a fixed cell for the elastic constants, 2 runs (10 atoms, 5×5×5 k-mesh, 4 steps): 27 s each on 4 vCPUs (Intel Xeon)."]}}